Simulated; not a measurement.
{"formula": "Li3Ce2NpS6", "space_group": "C2/m", "property": "electric field gradients and quadrupole couplings", "method": {"name": "r²SCAN", "program": "dft", "known_error": "In our tests on 74 crystals, none a known magnet or with a U, 83 quadrupole couplings lay typically 10% from the measured ones, but small ones can be far off, and in four salts with nearly degenerate d orbitals Fe's Mössbauer splittings were mostly 1.6 to 3 times too large."}, "notes": ["The gradients are for atoms at rest. Vzz is the tensor's principal value of largest size. A coupling is the size of eQVzz/h, for the isotope's tabulated quadrupole moment Q (Stone, IAEA, INDC(NDS)-0833, 2021). A site's number counts its element's sites in the structure's order.", "Spin–orbit coupling is left out, which can move the gradients at and beside Ce and Np. In our tests it moved some heavy elements' by next to nothing, and Bi's in Bi₂Se₃ by over half.", "The remaining notes are on the crystal's structure and ground state.", "r²SCAN leaves the 4f electron of trivalent Ce at the Fermi level, which can make an insulator a metal. A partly filled 4f shell has several states in r²SCAN, and a calculation can end in one that is up to 0.1 eV per atom above the lowest.", "A partly filled 5f shell has several states in r²SCAN, and a calculation can end in one that is up to 0.1 eV per atom above the lowest, with another gap and another ranking of the magnetic orders.", "The ground state's moments on neptunium are the spins alone, without the orbital moments that spin–orbit coupling brings. The real moments on neptunium, and their order, may be quite different, or they may vanish.", "r²SCAN puts the filled 5f levels of neptunium too high and the empty ones too low, so the real gap may be much wider than r²SCAN's.", "r²SCAN can choose the wrong magnetic order, or give one to a crystal that really has none."], "structure": {"cell": {"a": 7.068, "b": 12.244, "c": 6.619, "beta": 110.8}, "sites": [["Li", "2a", 0, 0, 0], ["Li", "4g", 0, 0.3384, 0], ["Ce", "4h", 0, 0.1671, 0.5], ["Np", "2d", 0, 0.5, 0.5], ["S", "4i", 0.2553, 0, 0.7543], ["S", "8j", 0.2493, 0.3356, 0.755]], "relaxed_in": "r²SCAN", "starting_structure": "a calculated one from the Alexandria database"}, "values": {"sites": {"Li1": {"Vzz_1e21_V_per_m2": 0.035, "asymmetry": 0.27, "Vzz_axis": "at 65° to its shortest bond (to S)", "isotope": "7Li", "quadrupole_coupling_size_MHz": 0.034, "highest_NQR_line_MHz": 0.017}, "Li2": {"Vzz_1e21_V_per_m2": 0.032, "asymmetry": 0.31, "Vzz_axis": "at 54° to its shortest bond (to S)", "isotope": "7Li", "quadrupole_coupling_size_MHz": 0.031, "highest_NQR_line_MHz": 0.016}, "Ce": {"Vzz_1e21_V_per_m2": null}, "Np": {"Vzz_1e21_V_per_m2": null}, "S1": {"Vzz_1e21_V_per_m2": 0.23, "asymmetry": 0.4, "isotope": "33S", "quadrupole_coupling_size_MHz": 0.385, "highest_NQR_line_MHz": 0.198}, "S2": {"Vzz_1e21_V_per_m2": 0.23, "asymmetry": 0.29, "isotope": "33S", "quadrupole_coupling_size_MHz": 0.393, "highest_NQR_line_MHz": 0.199}}}, "ground_state": {"method": "r²SCAN", "program": "dft", "energy_above_hull_meV_per_atom": 35, "magnetic_order": "antiferromagnetic"}, "notes_on_the_results": {"notes": ["In 10²¹ V/m², Vzz comes out as +3.74 (asymmetry 0.07) at Ce and +12.3 (asymmetry 0.03) at Np. That isn't given as a value, since the f shell may be partly filled, and this calculation can't be relied on for which of its orbitals are filled.", "The gradients are those of the magnetic state, whose order, uneven filling of the orbitals or slight distortion can give a site a gradient or an asymmetry that the structure's symmetry forbids. Where it makes a site's atoms differ, the largest is given. Vzz runs from +0.19 to +0.23 at S2. An NQR line leaves out the hyperfine field of that order, which would split it."]}, "run_times": {"this_property": ["r²SCAN single point with electric field gradients (24 atoms, 90 k-points, spin-polarised): 2.9 min on 16 vCPUs (Intel Xeon)."]}}